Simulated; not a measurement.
{"formula": "SrCo5P3", "space_group": "Cmcm", "property": "altermagnetism and spin splitting", "method": {"name": "r²SCAN", "program": "dft", "known_error": "Its classing of a given order agreed with a second analysis for all 137 antiferromagnets in our tests, so it is as sure as the calculated order and structure."}, "notes": ["The remaining notes are on the crystal's structure and ground state.", "r²SCAN puts the magnetic metals Cr, Fe and Co too low in energy beside many of their compounds, so one that has been made can seem unstable, most of all where that element is among its competing phases.", "r²SCAN can give a metal moments that are too large, or that the real one lacks, and can choose the wrong order."], "caution": "The crystal's structure or ground state is in some doubt; see the notes after the results.", "values": {"is_altermagnet": false, "largest_spin_moment_within_a_sphere_μB": 1.17, "best_other_order_less_best_altermagnet_meV_per_magnetic_atom": -117}, "structure": {"cell": {"a": 3.582, "b": 11.571, "c": 11.361}, "sites": [["Sr", "4c", 0, 0.1616, 0.25], ["Co", "4a", 0, 0, 0], ["Co", "8f", 0, 0.1967, 0.5654], ["Co", "8f", 0, 0.4471, 0.1472], ["P", "4c", 0, 0.8807, 0.25], ["P", "8f", 0, 0.3806, 0.5357]], "relaxed_in": "r²SCAN", "starting_structure": "a calculated one from the Alexandria database"}, "ground_state": {"method": "r²SCAN", "program": "dft", "energy_above_hull_meV_per_atom": 25, "magnetic_order": "antiferromagnetic", "kind_of_order_is_decided_in_this_method": false}, "notes_on_the_results": {"notes": ["In the calculated order, spins are parallel out to 2.34 Å, and opposed in all of the Co3–Co3 pairs at 3.56 Å and in all at 3.58 Å. That leaves out the Co atoms with smaller moments. An element's sites are numbered as they come in the structure. The real crystal's pattern can be another.", "It isn't an altermagnet, since a translation takes one spin's atoms to the other's, which makes the two spins' bands the same at every k-point. Of the orders that were searched, the best altermagnet lies 117 meV per magnetic atom higher. That compares the best order of each sort on the structure and k-points of the search's rougher runs, and so leaves out what each gains by relaxing.", "The remaining notes are on the crystal's structure and ground state.", "The magnetic order is undecided, since the lowest states are too close to rank with confidence."]}}